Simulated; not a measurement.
{"formula": "La6SeBr8", "space_group": "R-3", "property": "plasma frequency and Fermi velocity", "method": {"name": "r²SCAN+rVV10", "program": "The DFT code and BoltzTraP2 26.3.1", "known_error": "In our tests on 28 metals, its plasma frequencies missed the measured ones by 13% in the median and were mostly too high, most of all in the magnets Fe and FeSn, at 1.7 and 2.6 times the measured."}, "notes": ["BoltzTraP2 interpolated the bands from 1693 irreducible k-points. The sums over the Fermi surface are at 300 K, without spin–orbit coupling. The plasma frequency is Drude's, unscreened. All electrons are taken to have one mean free path λ, which isn't calculated. Correlations that make electrons heavier are left out."], "structure": {"cell": {"a": 7.39, "c": 30.052}, "sites": [["La", "18f", 0, 0.3259, 0.0558], ["Se", "3a", 0, 0, 0], ["Br", "6c", 0, 0, 0.3333], ["Br", "18f", 0.0001, 0.3355, 0.8832]], "relaxed_in": "r²SCAN+rVV10", "starting_structure": "a calculated one from the Alexandria database"}, "values": {"plasma_frequency_eV": 3.08, "rms_fermi_velocity_1e5_m_per_s": 4.64, "resistivity_times_mean_free_path_1e-16_ohm_m2": 26.1, "lowest_plasma_frequency_eV": 0.27, "highest_plasma_frequency_eV": 3.77, "resistivity_times_mean_free_path_along_best_axis_1e-16_ohm_m2": 17.5, "resistivity_times_mean_free_path_along_worst_axis_1e-16_ohm_m2": null}, "ground_state": {"method": "r²SCAN+rVV10", "program": "dft", "energy_above_hull_meV_per_atom": 53, "magnetic_order": "none"}, "notes_on_the_results": {"notes": ["The plasma frequency is 3.77 eV in the ab plane and 0.27 along c, with a root mean square of 3.08. On their own k-mesh, these sums have 0.53 states per eV and atom at the Fermi level.", "The resistivity times λ is 17.5 × 10⁻¹⁶ Ω m² in the ab plane and 2400 along c, with a harmonic mean of 26.1. A product of over 999 isn't given as a value, since it is only rough, and the k-mesh's noise can make it far too low."]}, "run_times": {"this_property": ["r²SCAN+rVV10 single point with band energies, 10 runs (15 atoms, 108 k-points): from 18 s (bands at 35 k-points) to 1.8 min (bands at 847 k-points) on 16 vCPUs, summing to 9.9 min.", "BoltzTraP2, band interpolation and Boltzmann transport, 5 runs (15 atoms, 9 bands): from 2 s (222 irreducible k-points) to 13 s (1,693 irreducible k-points) on 4 vCPUs (AMD EPYC), summing to 25 s.", "Together these used 2.7 vCPU-hours."]}}